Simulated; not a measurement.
{"material": "amorphous SiO₂/largely crystalline HfO₂ with an oxide layer of 50% Be and 50% P, at 3.6×10¹⁴ cations/cm²", "family": "thinner and thicker dipole layers between amorphous silica and largely crystalline hafnia", "design": {"dopant": "P", "codopant": "Be", "share": 50, "cations": 4}, "added_cations_1e14_per_cm2": {"Be": 1.81, "P": 1.81}, "method": "Learned potentials made this structure. NEP89 quenched the two films, and PET-MAD relaxed them, and then, with every mass set to 25 u, melted the middle of the stack at 5000 K, held it at 3200 K for 4.5 ps, cooled it to 1400 K in 9 ps and then to 100 K, and relaxed it. r²SCAN at 500 eV (PAW, Γ point, dipole correction) then relaxed it for up to 12 steps, towards 0.12 eV/Å. Atoms tagged 0 stayed where the potentials put them, and those tagged 2 moved as one body. The undoped stacks' and crystalline oxides' values were calculated beforehand in the DFT code, with the same PAW files. A threshold shift is the vacuum step of a blank, which is the same stack with a layer of HfO₂, less this stack's. In trials with P alone, at eight cations a cell, no chain of bonds joined the silica to the hafnia in 3 of 16 cells. The shift of such a cell is that of two separate faces with the oxide between them, and not of a bonded gate stack. The blank's layer has as many cations as this one. What HSE06 adds to the blank is taken from a blank with eight. No cell was tested for whether bonds still join the silica to the hafnia.", "check_against_measurements": "At this dose the method failed its check. With La, Al and Y, mean shifts from the blank were 0.165 V off, where predicting no shift gives 0.166, though the three came out in the measured order. From the stack with no layer, which wasn't the check's zero, they were 0.05 V off. The measured values were interpolated or scaled from other doses, and the other elements and quantities are unchecked at this one. No measured shift was compared for Be. No measured shift was compared for P.", "limits": "There is no silicon channel, gate metal or fixed charge, and the layer was put at the interface by hand. The potentials have no explicit long-range electrostatics. PET-MAD's energies favour large dipoles more than r²SCAN's do, so it probably exaggerates differences between layers. The slab's free faces can set its gap. The melt's height is fixed by an assumed volume for each oxide, which the added thickness mostly repeats.", "note": "This is one small glass. Its step scatters from glass to glass by 0.6 to 1.2 V, depending on the layer, so only the mean of many is a prediction. A state's shares are as the DFT code divides it among the atoms, and another division would give other shares.", "zero_of_the_shifts": "The blank only adds HfO₂ to HfO₂, which should shift nothing, yet its vacuum step lies 0.21 ± 0.05 V from that of the stack with no layer, for an unknown cause. So the zero of these shifts is unsure by about that much, and those from the blank were mostly more negative than the measured ones. This layer's mean shift is negative from the blank and positive from the stack with no layer, so the calculation doesn't show which way it moves a threshold.", "threshold_shift_of_all_cells_V": {"mean": -0.17, "standard_error": 0.089, "cells": 127, "mean_from_the_stack_with_no_layer": 0.041}, "r2SCAN": {"vacuum_step_hafnia_less_silica_eV": -0.41, "slab_gap_eV": 4.055, "highest_filled_state_shares": {"O": 0.95, "Si": 0.0, "Hf": 0.05, "P": 0.0, "Be": 0.0}, "lowest_empty_state_shares": {"O": 0.39, "Si": 0.0, "Hf": 0.61, "P": 0.0, "Be": 0.0}, "threshold_shift_V": -0.51, "largest_force_left_eV_per_angstrom": 0.08, "dopants": {"Be": {"effective_coordination_number": 2.82, "oxygen_bond_angstrom": 1.553, "share_of_its_oxygens_on_Si": 0.67, "share_of_its_oxygens_on_Hf": 0.83}, "P": {"effective_coordination_number": 3.94, "oxygen_bond_angstrom": 1.534, "share_of_its_oxygens_on_Si": 0.25, "share_of_its_oxygens_on_Hf": 0.75}}, "Si_O_Si_bridges": 43, "oxygens_on_one_Si": 10, "O_O_bonds": 0}, "structure_from_the_learned_potentials": {"cell_angstrom": [10.5, 10.5, 28.0], "elements": "O Si O Si O O O O O O Si O Si O O O O Si O Si O O O Si O O Si O O O O Si Si Si O O Si O Si O O O O O O O Si Si Si O Si O Si Si O Si O O O O Si O Si Si O O O O O O Si O O Hf O O Hf Hf Hf Hf O Hf O O Hf O Hf Hf Hf Hf O Hf O O O Hf O O Hf Hf O O O O O O O O O O O Hf Hf O O O O O Hf O Hf Hf O Hf Hf O O O Hf O O O O O O O Hf O O O O O O O O O O O P Be Be O O O P", "tags": "01110011101001001010010001100110000011100011000111010000011110111111101121121222211212222111122112211222212212121121222121121112222112111112121111111111111", "positions_angstrom": [[3.092, 1.121, 7.715], [9.845, 8.713, 11.668], [5.456, 5.861, 9.753], [6.731, 9.224, 11.353], [2.183, 6.984, 5.923], [3.866, 6.94, 7.964], [1.438, 2.238, 9.636], [9.929, 8.074, 10.17], [0.108, 2.067, 12.027], [9.058, 6.115, 8.633], [2.133, 10.115, 11.284], [5.565, 9.463, 7.556], [1.804, 0.98, 8.68], [0.489, 5.789, 10.529], [3.583, 2.873, 5.901], [0.832, 9.074, 6.562], [8.394, 1.618, 10.621], [8.568, 6.41, 7.122], [2.12, 10.191, 9.658], [7.041, 9.083, 8.118], [3.903, 4.361, 8.198], [10.121, 7.782, 12.928], [1.005, 6.893, 8.235], [4.42, 4.039, 6.683], [9.868, 6.897, 6.233], [5.728, 8.121, 11.894], [7.928, 5.193, 15.388], [9.535, 0.22, 5.554], [8.294, 2.97, 8.183], [8.597, 1.002, 13.358], [3.41, 9.535, 12.101], [8.001, 0.454, 6.087], [0.483, 0.132, 6.289], [3.167, 1.306, 6.11], [6.786, 10.088, 5.349], [8.024, 4.979, 6.5], [1.85, 5.437, 11.337], [9.321, 3.982, 10.426], [8.927, 4.688, 11.863], [7.524, 7.674, 7.364], [7.779, 2.079, 5.908], [0.487, 0.898, 7.735], [6.903, 9.126, 9.728], [7.709, 5.711, 11.463], [7.997, 10.326, 7.616], [5.934, 3.531, 6.89], [3.774, 6.914, 6.32], [8.167, 3.017, 9.778], [1.457, 2.419, 11.238], [0.616, 9.765, 11.735], [7.532, 3.424, 6.832], [3.988, 7.526, 13.916], [3.947, 5.738, 9.071], [5.308, 9.598, 5.959], [4.627, 8.132, 5.608], [0.841, 7.464, 6.711], [4.285, 0.281, 5.542], [6.719, 3.643, 10.179], [6.174, 0.115, 12.187], [8.317, 9.252, 11.858], [9.007, 1.945, 12.111], [4.343, 5.45, 5.856], [10.37, 6.722, 9.389], [6.321, 5.077, 10.848], [8.352, 3.354, 12.632], [2.037, 6.154, 12.715], [2.038, 3.845, 11.577], [2.964, 5.909, 10.279], [5.464, 2.666, 13.377], [1.712, 0.873, 5.477], [10.168, 6.508, 13.905], [6.731, 4.716, 14.289], [3.695, 3.065, 20.645], [4.943, 9.773, 18.818], [1.939, 4.142, 15.37], [8.896, 8.311, 22.599], [1.281, 7.488, 17.105], [10.193, 3.06, 22.227], [2.281, 8.313, 21.126], [4.945, 3.061, 22.229], [6.416, 10.061, 20.837], [4.217, 0.958, 13.102], [0.851, 6.647, 15.009], [8.945, 6.56, 20.641], [8.606, 10.29, 18.374], [8.895, 1.313, 22.599], [10.192, 6.56, 22.227], [10.194, 10.06, 22.228], [7.53, 1.311, 21.124], [8.222, 1.917, 15.361], [8.749, 6.391, 14.676], [3.421, 3.074, 18.532], [7.702, 1.458, 19.05], [8.945, 10.06, 20.642], [3.647, 8.314, 22.602], [2.878, 6.118, 14.556], [0.055, 10.127, 18.368], [3.646, 4.817, 22.603], [2.28, 4.814, 21.128], [3.858, 6.364, 18.512], [3.021, 6.487, 16.646], [0.837, 4.811, 22.649], [3.646, 1.314, 22.602], [8.896, 4.812, 22.6], [1.168, 6.563, 20.838], [8.784, 3.838, 15.579], [8.946, 3.061, 20.641], [6.089, 8.31, 22.647], [2.24, 1.488, 18.949], [6.418, 3.06, 20.838], [8.976, 0.741, 16.613], [4.944, 10.06, 22.228], [5.231, 0.894, 16.326], [6.378, 10.206, 17.496], [6.088, 1.31, 22.65], [5.14, 7.87, 18.675], [1.167, 3.061, 20.84], [1.167, 10.063, 20.839], [7.531, 4.811, 21.124], [1.381, 9.175, 16.225], [2.28, 1.312, 21.128], [8.305, 6.529, 18.382], [10.055, 6.739, 17.692], [7.53, 8.311, 21.124], [6.588, 3.135, 18.428], [4.283, 4.634, 14.375], [5.046, 1.778, 18.559], [3.695, 10.062, 20.644], [4.944, 6.56, 22.227], [6.416, 6.56, 20.837], [3.696, 6.564, 20.643], [7.683, 4.725, 19.064], [7.865, 8.415, 18.936], [0.838, 8.311, 22.651], [6.686, 0.645, 14.822], [6.612, 2.528, 16.516], [1.591, 0.276, 17.347], [2.48, 4.808, 18.998], [10.06, 5.224, 12.86], [0.838, 1.31, 22.651], [2.499, 1.214, 11.714], [6.088, 4.81, 22.649], [2.341, 7.869, 18.818], [3.686, 10.285, 17.41], [4.991, 4.493, 18.36], [3.582, 2.498, 16.429], [4.218, 0.118, 14.756], [2.83, 2.211, 14.014], [5.47, 4.187, 13.587], [4.398, 8.254, 12.674], [7.148, 0.371, 13.397], [5.373, 4.821, 12.164], [7.347, 5.85, 16.728], [1.281, 1.77, 15.973], [2.373, 2.711, 15.387]]}, "structure_after_r2SCAN": {"cell_angstrom": [10.5, 10.5, 28.0], "elements": "O Si O Si O O O O O O Si O Si O O O O Si O Si O O O Si O O Si O O O O Si Si Si O O Si O Si O O O O O O O Si Si Si O Si O Si Si O Si O O O O Si O Si Si O O O O O O Si O O Hf O O Hf Hf Hf Hf O Hf O O Hf O Hf Hf Hf Hf O Hf O O O Hf O O Hf Hf O O O O O O O O O O O Hf Hf O O O O O Hf O Hf Hf O Hf Hf O O O Hf O O O O O O O Hf O O O O O O O O O O O P Be Be O O O P", "tags": "01110011101001001010010001100110000011100011000111010000011110111111101121121222211212222111122112211222212212121121222121121112222112111112121111111111111", "positions_angstrom": [[3.092, 1.121, 7.715], [9.81, 8.659, 11.681], [5.462, 5.865, 9.717], [6.694, 9.156, 11.341], [2.183, 6.984, 5.923], [3.866, 6.94, 7.964], [1.435, 2.226, 9.641], [9.942, 7.998, 10.201], [0.059, 2.022, 12.009], [9.058, 6.115, 8.633], [2.091, 10.039, 11.246], [5.565, 9.463, 7.556], [1.804, 0.98, 8.68], [0.498, 5.673, 10.462], [3.583, 2.873, 5.901], [0.832, 9.074, 6.562], [8.35, 1.583, 10.603], [8.568, 6.41, 7.122], [2.08, 10.156, 9.619], [7.041, 9.083, 8.118], [3.903, 4.361, 8.198], [10.045, 7.745, 12.958], [1.005, 6.893, 8.235], [4.42, 4.039, 6.683], [9.868, 6.897, 6.233], [5.694, 8.05, 11.886], [7.733, 5.139, 15.331], [9.535, 0.22, 5.554], [8.294, 2.97, 8.183], [8.513, 0.932, 13.332], [3.367, 9.43, 12.033], [8.001, 0.454, 6.087], [0.483, 0.132, 6.289], [3.167, 1.306, 6.11], [6.786, 10.088, 5.349], [8.024, 4.979, 6.5], [1.835, 5.374, 11.317], [9.255, 3.957, 10.428], [8.841, 4.63, 11.866], [7.524, 7.674, 7.364], [7.779, 2.079, 5.908], [0.487, 0.898, 7.735], [6.881, 9.084, 9.716], [7.626, 5.656, 11.482], [7.997, 10.326, 7.616], [5.934, 3.531, 6.89], [3.774, 6.914, 6.32], [8.12, 2.985, 9.774], [1.429, 2.368, 11.252], [0.579, 9.711, 11.723], [7.532, 3.424, 6.832], [3.92, 7.429, 13.896], [3.947, 5.738, 9.071], [5.308, 9.598, 5.959], [4.627, 8.132, 5.608], [0.841, 7.464, 6.711], [4.285, 0.281, 5.542], [6.663, 3.606, 10.149], [6.125, 0.054, 12.12], [8.281, 9.197, 11.829], [8.954, 1.886, 12.105], [4.343, 5.45, 5.856], [10.38, 6.673, 9.389], [6.26, 5.038, 10.827], [8.289, 3.288, 12.628], [1.943, 6.13, 12.679], [2.029, 3.788, 11.594], [2.975, 5.869, 10.29], [5.355, 2.603, 13.282], [1.712, 0.873, 5.477], [10.03, 6.436, 13.891], [6.573, 4.657, 14.205], [3.403, 2.855, 20.549], [4.633, 9.58, 18.725], [1.768, 4.002, 15.281], [8.603, 8.101, 22.504], [1.053, 7.328, 17.053], [9.9, 2.85, 22.132], [1.989, 8.103, 21.031], [4.652, 2.851, 22.133], [6.124, 9.851, 20.741], [4.146, 0.866, 13.056], [0.706, 6.502, 14.99], [8.652, 6.35, 20.546], [8.346, 10.086, 18.291], [8.603, 1.103, 22.503], [9.9, 6.35, 22.131], [9.901, 9.85, 22.132], [7.237, 1.101, 21.028], [8.042, 1.848, 15.337], [8.584, 6.31, 14.602], [3.14, 2.882, 18.445], [7.427, 1.245, 18.966], [8.652, 9.849, 20.546], [3.354, 8.104, 22.507], [2.765, 6.049, 14.522], [-0.205, 9.862, 18.237], [3.354, 4.607, 22.508], [1.988, 4.604, 21.032], [3.638, 6.156, 18.452], [2.833, 6.361, 16.596], [0.544, 4.601, 22.554], [3.354, 1.104, 22.506], [8.604, 4.602, 22.504], [0.875, 6.353, 20.743], [8.568, 3.78, 15.576], [8.654, 2.851, 20.545], [5.797, 8.1, 22.552], [1.943, 1.3, 18.835], [6.125, 2.85, 20.743], [8.762, 0.651, 16.579], [4.651, 9.85, 22.133], [5.031, 0.737, 16.27], [6.115, 10.005, 17.423], [5.796, 1.1, 22.554], [4.889, 7.683, 18.624], [0.875, 2.851, 20.744], [0.875, 9.853, 20.744], [7.238, 4.601, 21.028], [1.18, 8.992, 16.123], [1.987, 1.102, 21.032], [8.08, 6.346, 18.317], [9.821, 6.552, 17.605], [7.237, 8.101, 21.028], [6.326, 2.933, 18.388], [4.12, 4.542, 14.278], [4.775, 1.575, 18.469], [3.403, 9.852, 20.548], [4.651, 6.35, 22.132], [6.124, 6.35, 20.741], [3.404, 6.354, 20.548], [7.408, 4.536, 18.957], [7.612, 8.213, 18.84], [0.546, 8.101, 22.556], [6.516, 0.588, 14.73], [6.396, 2.381, 16.472], [1.315, 0.106, 17.222], [2.208, 4.615, 18.898], [9.989, 5.179, 12.822], [0.546, 1.1, 22.556], [2.455, 1.132, 11.671], [5.796, 4.6, 22.554], [2.092, 7.706, 18.762], [3.418, 10.12, 17.303], [4.719, 4.296, 18.3], [3.389, 2.341, 16.345], [4.064, -0.031, 14.663], [2.718, 2.097, 13.927], [5.323, 4.117, 13.501], [4.349, 8.161, 12.656], [7.058, 0.321, 13.346], [5.244, 4.762, 12.081], [7.096, 5.811, 16.633], [1.099, 1.608, 15.821], [2.202, 2.573, 15.287]]}, "run_times": ["melt and quench of 2 cells with the learned potential PET-MAD, 64 runs (155 atoms): 3,953 to 5,178 s each on 4 vCPUs (AMD EPYC).", "r²SCAN relaxation, 128 runs (155 atoms): 99 to 904 s each on 16 vCPUs (AMD EPYC, Intel Xeon).", "HSE06 single point, 3 runs (155 atoms): 358 to 512 s each on 16 vCPUs (AMD EPYC)."]}